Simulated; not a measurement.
{"formula": "YCoGe", "space_group": "Pnma", "property": "magnetic moments under pressure", "method": {"name": "r²SCAN, from cells of slightly less and more volume with the shape and atoms relaxed, at 0 K", "program": "dft", "known_error": "In our tests of r²SCAN on three strongly magnetic metals, the net moment's fall with pressure was within 12% of the measured one in two of them, but three times too small in YFe₂, and in 29 crystals whose d ln m/d ln V was 1 or more, another meta-GGA found no magnetic order in half, and typically differed by a factor of two in the rest."}, "notes": ["The remaining notes are on the crystal's structure and ground state.", "A real form can lie above another if it is made at high pressure or temperature. DFT can also misrank two forms, as r²SCAN puts rutile above anatase, and hcp Co above bcc.", "r²SCAN puts the magnetic metals Cr, Fe and Co too low in energy beside many of their compounds, so one that has been made can seem unstable, most of all where that element is among its competing phases.", "A non-collinear magnetic order, of which none was calculated, may be lower.", "r²SCAN can give a metal moments that are too large, or that the real one lacks, and can choose the wrong order."], "caution": "The crystal's structure or ground state is in some doubt; see the notes after the results.", "structure": {"cell": {"a": 6.978, "b": 4.244, "c": 7.235}, "sites": [["Y", "4c", 0.0136, 0.25, 0.2017], ["Co", "4c", 0.3448, 0.25, 0.9374], ["Ge", "4c", 0.2041, 0.25, 0.6003]], "relaxed_in": "r²SCAN", "starting_structure": "a calculated one from the Materials Project"}, "values": {"log_moment_slope_with_log_volume": 2.12, "hydrostatic_bulk_modulus_GPa": 92.8}, "ground_state": {"method": "r²SCAN", "program": "dft", "energy_above_hull_meV_per_atom": 26, "magnetic_order": "antiferromagnetic"}, "notes_on_the_results": {"notes": ["With 2% less and more volume (steps of 0.02 in ln V), and the shape and atoms relaxed, in the same magnetic order, the pressure changes by +1.94 and −1.78 GPa, which is a bulk modulus of 92.8 GPa. Each 1% of volume changes a by 0.33%, b by 0.25% and c by 0.41%.", "The integral of the spin density's size, which is 0.57 μB per atom, changes by −4.42% when squeezed and by +4.07% when stretched, so d ln m/d ln V is 2.12.", "The remaining notes are on the crystal's structure and ground state.", "Another structure of this formula, one built by analogy with a form of CeCoGe, in space group P4/nmm, lies 19 meV per atom below the crystal.", "In its magnetic order, a distortion strains the crystal by up to 0.4% and shifts atoms by up to 0.02 Å, which is averaged out in the structure that is given."]}, "run_times": {"this_property": ["r²SCAN relaxation in a fixed cell, 7 runs (24 atoms, 200 k-points, spin-polarised): from 58 s (1 step) to 2.1 min (5 steps) on 16 vCPUs, summing to 12 min."]}}